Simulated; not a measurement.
{"step": "N2* → 2 N*", "face": "Ru(10-15)", "about": "Part of a network of reactions for the thermal atomic layer deposition of Ru on itself. The slab was cut from the crystal at rev-vdW-DF2's lattice (a = 2.711, c = 4.276 Å), and is 7.2 Å thick, with its lowest 50% of atoms held. It has narrow (0001) terraces, between steps of both close-packed sorts. In rev-vdW-DF2's tests of this slab with Cl, CO and an adatom, a finer k-mesh than the energies' moved an energy of adsorption by up to 0.01 eV (0.6%), a wider cell (where the site was the same) by 0.01 eV (0.6%), and more held layers by 0.13 eV (7.0%), where the percentages are of those energies' mean size.", "method": "Plane-wave PAW DFT in our DFT code. rev-vdW-DF2 made the structures and vibrations, from starts that learned potentials proposed, and r²SCAN+rVV10, optB88-vdW and RPBE are single points on those structures. optB88-vdW is close kin to rev-vdW-DF2, so their agreement shows little, and RPBE has no dispersion, so it binds large fragments too weakly. A star marks what is adsorbed. Each fragment is alone in its cell on a clean face, where a film that grows is crowded and rough. Energies are electronic, with no zero-point energy unless they say so. The slab is Ru80, with its lowest 40 atoms held, in a cell of 1.35 nm² by 22.5 Å, with a dipole correction. Its k-mesh is 2×2 shifted for structures and 3×3 for energies, which are extrapolated from a Gaussian smearing of 0.2 eV. Each energy had a search for lower electronic states. rev-vdW-DF2's also tested for a magnet, and the other methods have spin only where it found one. Wavenumbers are with the slab held still, so by the reduced mass the stretch of a bond to one of its atoms is too low, by up to about half where that atom is much the lighter. Reactants and products are each at their lowest found, and apart, from runs that aren't among those timed here. Free molecules and solids were relaxed in rev-vdW-DF2 too, in cells and meshes of their own, and each method has one cutoff for them and the slab. Atoms count as bonded within 1.22 times the sum of their covalent radii plus 0.1 Å, and hollows of different stacking aren't told apart.", "search": "The learned potential PET-MAD began 18 scans and 40 guesses with the bonds half made, and refined the lowest, which it also tried at 24 other places. Another learned potential climbed from 32 copies of the lowest tops. DFT tried 1 of the lowest paths, and a lower one may exist. Moves between sites and conformers are taken to be faster than the step. One calculator jumped between all these structures, which is the likely cause of any warning on its trajectory's energy.", "known_errors": ["Against 15 barriers of small molecules on Ru, Rh, Ir and NiAl, derived from measurements (three are those of functionals that match molecular beams, one of them RPBE), the mean absolute error was 0.41 eV (46% of the mean size) in rev-vdW-DF2, 0.50 (55%) in r²SCAN+rVV10, 0.35 (39%) in optB88-vdW and 0.16 (18%) in RPBE. On average rev-vdW-DF2 put the 7 from the gas 0.56 eV (77%) too low, the 5 splittings on the surface 0.29 eV (31%) too low and the 3 recombinations 0.28 eV (22%) too high. In rev-vdW-DF2, 29 differences between them of over 0.2 eV (0.87 on average) were 58% off, and 86% had the right sign. So rev-vdW-DF2 missed our pass mark (0.2 eV and 25%, with differences under 50% off and 85% right in sign). RPBE met it. Trends between faces are barely tested. No measured case had a halogen, a precursor or a large ligand, or was on Mo or a silicide.", "A random 162 steps were searched again on PET-MAD alone, about three times as hard and from another seed. In rev-vdW-DF2 its top was over 0.1 eV lower (about 14% of a typical barrier) in 24, and that much higher in 11. Only 10 of the lower ones were converged saddles that lead to the products, and those were at most 0.5 eV lower.", "As a test of the program alone, VASP made r²SCAN+rVV10 single points on the same structures for 1099 steps of smaller fragments without spin. Its barriers differed from our DFT code's by a mean 0.004 eV (0.6% of their mean size), and by at most 0.03."], "outcome": "The top is a saddle that was converged on DFT's forces, with a negative curvature along its mode. DFT relaxations from its two sides gave the structures before and after it. Those could stop at 0.05 eV/Å, so either may be a shelf and no true minimum.", "top_above_the_reactants_eV": {"rev-vdW-DF2": 0.57, "r²SCAN+rVV10": 0.61, "optB88-vdW": 0.56, "RPBE": 0.56, "range": "0.05 eV, 9% of their mean size (0.05 eV without RPBE)"}, "top_above_the_free_molecule_eV": {"rev-vdW-DF2": -0.48, "r²SCAN+rVV10": -0.59, "optB88-vdW": -0.34, "RPBE": 0.43, "range": "1.02 eV, 222% of their mean size (0.25 eV without RPBE)", "signs": "differ, but only by RPBE's"}, "reaction_energy_eV": {"rev-vdW-DF2": -1.24, "r²SCAN+rVV10": -1.38, "optB88-vdW": -1.29, "RPBE": -1.33, "range": "0.14 eV, 11% of their mean size (0.14 eV without RPBE)", "signs": "agree"}, "rates": {"about": "By transition-state theory, at kT/h over the highest in free energy of the top and the two sides, with no tunnelling, diffusion or count of equivalent paths. Where two fragments meet, a constant is per site, and is to be multiplied by both coverages. The adsorbate's atoms vibrate harmonically on a rigid slab, with imaginary modes and those under 50 cm⁻¹ raised to that, which understates the entropy of what is loosely bound.", "°C": [200, 300, 400], "forward": {"rev-vdW-DF2_zero_point_change_to_the_top_eV": -0.04, "rev-vdW-DF2_prefactor_over_the_top_at_300_°C_per_s": "7.5e+12", "log10_rate_constant_per_s": {"rev-vdW-DF2": [7.3, 8.3, 9.0], "r²SCAN+rVV10": [6.8, 7.9, 8.7], "optB88-vdW": [7.4, 8.4, 9.1], "RPBE": [7.4, 8.4, 9.1], "range": [0.6, 0.5, 0.4], "range_without_RPBE": [0.6, 0.5, 0.4]}}, "backward": {"rev-vdW-DF2_zero_point_change_to_the_top_eV": -0.04, "rev-vdW-DF2_prefactor_over_the_top_at_300_°C_per_s": "1.0e+13", "log10_rate_constant_per_s": {"rev-vdW-DF2": [-5.9, -2.5, -0.2], "r²SCAN+rVV10": [-7.8, -4.1, -1.5], "optB88-vdW": [-6.3, -2.9, -0.5], "RPBE": [-6.7, -3.2, -0.8], "range": [1.9, 1.6, 1.3], "range_without_RPBE": [1.9, 1.6, 1.3]}}, "from_the_gas": {"about": "Of an ideal gas that is trapped at every collision, and then either leaves or takes this step, on 15 sites a nm².", "collisions_per_site_and_s_at_10_Pa": [15000.0, 14000.0, 13000.0], "log10_chance_per_collision": {"rev-vdW-DF2": [0.0, -0.1, -0.3], "r²SCAN+rVV10": [0.0, 0.0, -0.1], "optB88-vdW": [-0.3, -0.8, -1.1], "RPBE": [-8.4, -7.5, -6.9], "range": [8.4, 7.5, 6.8], "range_without_RPBE": [0.3, 0.8, 1.0]}}}, "in_rev-vdW-DF2": {"apart": {"N2*": "N to 2 Ru; N to 3 Ru", "N*": "N to 3 Ru"}, "along_the_path": {"before": {"eV_against_the_top_on_the_structures_mesh": -0.57, "parting_N1–N2_Å": 1.32, "bonded": "N to 2 Ru; N to 3 Ru"}, "top": {"eV_against_the_top_on_the_structures_mesh": 0.0, "parting_N1–N2_Å": 1.8, "bonded": "N to 2 Ru; N to 3 Ru"}, "after": {"eV_against_the_top_on_the_structures_mesh": -0.92, "parting_N1–N2_Å": 3.23, "bonded": "N to 2 Ru; N to 3 Ru"}}, "at_the_top": {"bonds_to_the_slab_Å": {"N1–Ru(s)": [1.91, 1.91], "N2–Ru(s)": [1.97, 1.98, 1.98]}, "own_bonds_Å": {"N1–N2": 1.8}, "bader_charge_e": -1.33, "bader_charges_e": {"N1": -0.61, "N2": -0.72}, "work_function_eV": {"clean": 4.87, "with_it": 5.0}, "d_band_centre_of_the_bonded_atoms_when_clean_eV": -1.45, "largest_move_of_a_slab_atom_Å": 0.09, "wavenumbers_cm-1": "500i 396 421 460 497 538", "structure_Å": "N1 0.00 0.00 0.76; N2 -1.54 -0.17 -0.15; Ru(s) 0.89 1.47 -0.07; Ru(s) 1.19 -1.24 -0.07; Ru(s) -1.32 1.28 -1.49; Ru(s) -1.02 -1.53 -1.49; Ru(s) -3.43 -0.37 -0.67"}}, "notes": ["No barrier was sought between the gas and its adsorbed state."], "run_times": ["a search for a fragment's poses with the learned potential PET-MAD (82 atoms): 164 s on 16 vCPUs (AMD EPYC).", "a search for a step's saddles with the learned potential PET-MAD (82 atoms): 251 s on 16 vCPUs (AMD EPYC).", "rev-vdW-DF2 search for a saddle and its ends in our DFT code, with the learned potential PET-MAD choosing the steps (82 atoms): 363 s on 16 vCPUs (AMD EPYC).", "rev-vdW-DF2 relaxation of a slab in our DFT code (80 atoms): 45 s on 16 vCPUs (AMD EPYC).", "rev-vdW-DF2 single point on a slab in our DFT code, with a search for lower electronic states, 3 runs (80 to 82 atoms): 29 to 443 s each on 16 vCPUs (AMD EPYC).", "r²SCAN+rVV10 single point on a slab in our DFT code, with a search for lower electronic states, 2 runs (80 to 82 atoms): 156 to 204 s each on 16 vCPUs (AMD EPYC).", "optB88-vdW single point on a slab in our DFT code, with a search for lower electronic states, 2 runs (80 to 82 atoms): 54 to 57 s each on 16 vCPUs (AMD EPYC).", "RPBE single point on a slab in our DFT code, with a search for lower electronic states, 2 runs (80 to 82 atoms): 37 to 40 s each on 16 vCPUs (AMD EPYC).", "searches for saddles and their ends with a learned potential, and not DFT (82 atoms): 29 s on one shared H100.", "rev-vdW-DF2 force constants of an adsorbate by finite differences in our DFT code (82 atoms): 192 s on 16 vCPUs (AMD EPYC)."]}